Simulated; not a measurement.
{"formula": "K5Y2Si4O13F", "space_group": "P2_1/m", "property": "point defect", "of": {"defect": "Ce on Y's site", "site": ["Y", "2e", 0.8303, 0.25, 0.6099]}, "method": {"name": "r²SCAN supercell at one k-point, searched from several starting structures in PBEsol, corrected for its size, and set against HSE06's band edges", "program": "VASP 6.6.1, with our DFT code for the band edges and the permittivity, and pydefect 0.10.1 for the correction", "known_error": "Levels of a 4f shell weren't checked against measurement, but in r²SCAN Eu's lay 1.1 and 2.9 eV nearer the valence band, in two crystals, than an empirical model of spectra puts them; formation energies were 0.5 eV off for Schottky and Frenkel pairs, nearly all in halides, and a like calculation of neutral oxygen vacancies was 0.8 eV off."}, "notes": ["Charges from +1 to −1 were calculated, in a supercell of 100 atoms whose images lie 9.2 Å apart. There, at one mean-value k-point, away from Γ, VASP relaxed eleven defect structures with PBEsol, and then, with r²SCAN, the best at each charge that the defect held. A relaxation stops, often at its first step in the second functional, once it is predicted to gain under 4 meV more in the first or 8 meV in the second, and that gain is counted. One that runs out of steps may have up to 50 meV left. The size correction (after Kumagai and Oba) uses a static permittivity of 8.1 to 11.4 by axis. Of two sites it is on the one that is lowest at a charge of +1, by 0.09 eV in PBEsol. Its other charges were started only there, and on another site its levels may differ.", "Only the nearest neighbours are listed, so longer bonds may be left out.", "The remaining notes are on the crystal's structure and ground state.", "The gap in r²SCAN is typically 20 to 30% too narrow, by our tests."], "caution": "Some of these results are doubtful; see the notes after them.", "values": {"stable_charges": null, "transition_levels": null, "formation_energy_with_fermi_level_at_valence_band_top_eV": null, "formation_energy_with_fermi_level_in_mid_gap_eV": null}, "structure": {"cell": {"a": 7.145, "b": 5.779, "c": 17.972, "beta": 92.45}, "sites": [["K", "2e", 0.0246, 0.25, 0.2502], ["K", "2e", 0.2932, 0.25, 0.6838], ["K", "2e", 0.2984, 0.25, 0.4949], ["K", "2e", 0.6284, 0.25, 0.8049], ["K", "2e", 0.7687, 0.25, 0.0107], ["Y", "2e", 0.0944, 0.25, 0.8691], ["Y", "2e", 0.8303, 0.25, 0.6099], ["Si", "2e", 0.2129, 0.25, 0.0766], ["Si", "2e", 0.4615, 0.25, 0.3261], ["Si", "2e", 0.5836, 0.25, 0.168], ["Si", "2e", 0.8362, 0.25, 0.4166], ["O", "2e", 0.1806, 0.25, 0.9865], ["O", "2e", 0.431, 0.25, 0.2343], ["O", "2e", 0.446, 0.25, 0.0917], ["O", "2e", 0.6891, 0.25, 0.3413], ["O", "2e", 0.7195, 0.25, 0.4921], ["O", "4f", 0.0441, 0.5161, 0.5929], ["O", "4f", 0.1268, 0.0179, 0.1126], ["O", "4f", 0.2931, 0.5173, 0.8283], ["O", "4f", 0.3739, 0.0146, 0.3558], ["F", "2e", 0.9592, 0.25, 0.742]], "relaxed_in": "r²SCAN", "starting_structure": "a calculated one from the Materials Project"}, "ground_state": {"method": "r²SCAN", "program": "our DFT code", "energy_above_hull_meV_per_atom": 0, "magnetic_order": "none"}, "notes_on_the_results": {"notes": ["The band edges are HSE06's, by our DFT code, 6.2 eV apart. Aligned by the mean electrostatic potential, HSE06's valence-band top lies 0.78 eV below r²SCAN's, and its conduction-band bottom 0.21 eV above r²SCAN's, whose gap is 5.18 eV with the supercell's settings. Unless it is said below, a deep level stays put while those edges move, so its depth changes by that edge's shift.", "The defect's levels aren't settled, since at a charge of −1 a run didn't finish or didn't settle.", "The study goes on without counting those runs of the defect, so none of the numbers below is settled. That leaves no calculated state at a charge of −1, though one there may be stable. It may lie far lower, so any formation energy below may be far too high, and any charge beyond those that were calculated is a guess. As the Fermi level rises through the gap, the defect's charge goes from +1 to 0. (+1/0) lies 2.96 eV above the valence-band top and 3.22 eV below the conduction-band bottom. A missing state could only deepen the donor level.", "At a charge of +1, it has 5 O at 2.18 to 2.22 Å and 1 F at 2.47 Å, where Y had 5 O at 2.20 to 2.23 Å and 1 F at 2.51 Å. At a charge of 0, with one unpaired electron and 96% of the atoms' spin on one Ce, it has 5 O at 2.26 to 2.33 Å and 1 F at 2.63 Å, where Y had 5 O at 2.20 to 2.23 Å and 1 F at 2.51 Å.", "Formation energy, not settled: 0.25 eV with the Fermi level in mid-gap (−2.71 eV at the valence-band top and 0.25 eV at the conduction-band bottom), under the conditions of growth that favour the defect most, with chemical potentials, counted from the elements at 0 K, of −2.68 eV for Ce and −3.26 eV for Y, in equilibrium with solid K₃YSi₂O₇ (structure by analogy), solid K₉Y₃Si₁₂O₃₂F₂ from the Materials Project, solid KCeF₄ (structure by analogy) and solid KCe₉Si₆O₂₆ (structure by analogy). Where the energy is below zero, the defect would form until it had moved the Fermi level.", "At a charge of +1 the defect can capture an electron from the conduction-band bottom, which frees 3.22 eV. Its luminescence isn't settled, since its levels aren't, so these numbers are only for information. The atoms then move, by 2.5 amu^½ Å in mass-weighted distance, and give 1.17 eV to phonons, so the emission peaks at 2.05 eV. Of that relaxation, 0.34 eV is the correction for the cell's size, mostly for the ions' polarisation beyond it. The motion and its forces are only those within the cell. By the forces that set off that motion, the phonons' mean energy is 81 meV, and so the Huang–Rhys factor is 14. That makes the band 0.73 eV wide at half its height in the cold, and 0.76 eV at 300 K. The two states' parabolas cross 0.89 eV up, which is the classical barrier to capture without light. Any error in HSE06's gap passes into these energies.", "At a charge of −1 at least one starting structure didn't settle, or rearranged the whole cell, and is left out. Where Ce has a partly filled d or f shell, its levels are less sure, since r²SCAN misplaces such a shell. Spin–orbit coupling is left out, though it is strong in the f shell of Ce."]}, "run_times": {"this_property": ["Our DFT code, r²SCAN single point (50 atoms, 12 k-points): 25 s on 4 vCPUs (AMD EPYC).", "Our DFT code, HSE06 single point (50 atoms, 8 k-points): 61 s on 32 vCPUs (AMD EPYC).", "Our DFT code, r²SCAN single point with band energies (50 atoms, 24 k-points, bands at 4 k-points): 12 s on 16 vCPUs (AMD EPYC).", "Our DFT code, r²SCAN DFPT Γ-point phonons, permittivity and Born charges with their ground state (50 atoms, 12 k-points, further k-points of its own for the field's response): 2.6 min on 16 vCPUs (AMD EPYC).", "pydefect, finite-size charge corrections, 6 runs: 2 to 3 s each on 4 vCPUs, summing to 14 s.", "Its runs, timed or not, include those on the perfect crystal, and any on an element, but not those behind its hull of competing phases."]}}